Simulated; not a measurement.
{"property": "core-level binding energies and their shifts (XPS)", "surface": "bare β-Ga₂O₃(010)", "species": "HF (hydrogen fluoride), after a reaction on the surface. It is split into F (bonded to the surface's Ga) and H (bonded to the surface's O). Within the adsorbate 1 F–H bond opened.", "structure_from": "r²SCAN+rVV10 in our DFT code relaxed it, after a search with a learned potential. That search was for the whole adsorbate and met this product on the way, so other products may lie lower, and the barrier to it wasn't calculated. In that functional it lies at -2.62 eV from the clean slab and the free adsorbate.", "series": ["Core levels of the products of the adsorption of the hydrides of C, N, O and F on bare β-Ga₂O₃(010), changing the element", "Core levels of the products of the adsorption of the hydrogen halides on bare β-Ga₂O₃(010), changing the halogen", "Core levels of the products of the adsorption of fluorinating gases on bare β-Ga₂O₃(010), changing the gas", "Core levels of the products of the adsorption of HF on bare oxides, changing the oxide", "Core levels of the products of the adsorption of HF on β-Ga₂O₃(010), changing how the surface is ended"], "slab": "The slab was cut from the bulk crystal, with 6 planes, of which the lowest 2 are held. Its back is bare and relaxed. Here its cell has 48 Ga, 72 O, F and H in all, on 1.37 nm², which makes 0.73 of the added species per nm². The clean face is metastable, as a rearranged form of a slab of 120 atoms lies about 1.2 eV lower in r²SCAN+rVV10.", "definition": "A binding energy is the energy that takes one electron out of that atom's core shell, with the other electrons relaxed and the nuclei held, as in the main line of an X-ray photoelectron spectrum (XPS). It counts from the clean face's vacuum level, with the substrate's own lines held where they are on the clean face, as spectra are aligned in practice. A measured spectrum counts from the sample's Fermi level, and so lies several eV lower, so it's the distances between the lines here, the substrate's included, that compare with one. A shift is this line less the other, so that a positive one is a higher binding energy. Its initial-state part is the change in the depth of the shell's Kohn–Sham level without a hole, and its final-state part is the rest, which is negative where the hole is better screened. Satellites, multiplets and vibrations are left out.", "method": "Plane-wave PAW DFT in VASP 6.6.1, in r²SCAN, HSE06 and PBEsol, all on that one structure, with a cutoff of 450 eV, real-space projectors, Gaussian smearing of 0.05 eV, the Γ point, and the Coulomb kernel cut off across the vacuum. The PAW files are Ga_d, O, F and H. Each energy is the difference of two self-consistent total energies, with and without the hole (ΔSCF). The hole is spherical and has no spin, and the rest of the core is frozen. The runs have no spin. The electron leaves the slab. Our own classical correction turns the thin slab, with a hole in every cell, into a thick solid with one hole. It treats the hole as a charge in a layered dielectric (after Komsa and Pasquarello, Phys. Rev. Lett. 110, 095505, 2013), whose permittivity is the slab's own answer to a field in r²SCAN. With a hole the bands' fillings are held, with few or no empty bands, so VASP's warnings of too few bands and of their order are expected. The energy is minimised until a step gains under 3 meV, or for at most 16 steps (twice, if those still gain over 30), in PBEsol from the ground state's orbitals, and then in each other functional from the last one's. That aims at the state which grows out of the ground state, though where the hole pulls an empty level down, electrons can drift into it. Charges are Bader's, from critic2, and count the hole's own. They're only a rough guide to a shift, since a hole makes its atom's basin swell, and the border between two atoms of one element moves easily. So a species' gain of Bader electrons overstates what the hole draws from the slab, most of all where its atom is bonded to the surface. A bond here is a distance within about 0.4 Å of the sum of two covalent radii.", "scale": "The calculation gives only differences, so each functional is made to match one measured line of each element, which no shift depends on: F 1s at 694.31 eV in HF gas (as given by Beach, 1985); Ga 2p3/2 at 1116.4 eV from the Fermi level in gallium (as given by the X-Ray Data Booklet), with HSE06 made to match r²SCAN on GaMe3 gas instead; O 1s at 539.9 eV in H2O gas (as given by Ozaki et al., 2016). ", "known_errors": "Our lab check was on OH, water and small molecules on oxides, half of them on TiO₂. r²SCAN missed 14 measured shifts between two lines of one element in one sample by 0.30 eV on average, or 11% of their mean size (HSE06 by 0.31 eV and PBEsol by 0.29 eV), and by 1.1 at most, and had the right sign in 14 of the 14 of 0.2 eV or more. It missed 4 distances between lines of unlike elements by 0.34 eV on average, or 0.16% (HSE06 by 0.26 eV and PBEsol by 0.53 eV), and by 0.5 at most. That met our own marks. It had no case like this one, with such a species on this sort of substrate, so these values' errors may be larger. The scale of Ga is set in a metallic crystal, and carries over to other materials less well. On such scales r²SCAN's binding energies of gases were off from measurements by -0.1 to +0.1 eV for Sn, -1.2 to -0.3 eV for Ti, -1.1 to -0.3 eV for Cr, +0.3 to +0.4 eV for Fe and +0.2 to +0.9 eV for Co (at most 0.3%), and no other element was tested. A distance between such a line and another element's has that error too, and shifts between like compounds should be surer. On the molecules by which we chose the PAW files, r²SCAN's shifts differed on average from those of all-electron PySCF, whose whole core relaxes, by 0.03 eV for F (3%; 8 molecules; 0.01 eV in the final-state part alone), 0.04 eV for Ga (2%; 4 molecules; 0.29 eV in the final-state part alone) and 0.03 eV for O (2%; 8 molecules; 0.05 eV in the final-state part alone). In tests on a few insulators and semiconductors, a line moved by 0.03 eV on average and 0.16 at most with the holes twice as far apart, at the same coverage (21 holes, in PBEsol); by 0.03 eV on average and 0.10 at most with a thicker slab (9 holes, in PBEsol); by 0.01 eV on average and 0.08 at most with a finer k-mesh (15 holes, in PBEsol); by 0.03 eV on average and 0.13 at most with a cutoff of 600 eV and exact projectors (9 holes, in r²SCAN). Between our thin slabs of one compound, the distance of the substrate's own lines from each other varies by up to about 0.4 eV (0.7 in SrTiO₃). No shift of a surface species from a free molecule was checked against measurements, and such a one also has the error of the face's vacuum level. The lines are for this coverage, and include the field of the species in the other cells. In three PBEsol tests outside metals, a quarter of the coverage moved a line by 0.14 to 0.37 eV, or 14 to 27% of the species' change to the vacuum level. A line also depends on its structure: bonds 0.02 Å shorter moved one molecule's Hf 4f by 0.22 eV.", "substrate": {"about": "Its own lines are of a hole on one atom near the clean slab's middle, which is only 4 Å under its outermost atoms, moved by their initial-state shifts to the mean of that element's atoms there.", "binding_energy_eV": {"Ga 2p3/2": {"r²SCAN": 1123.11, "HSE06": 1123.21, "PBEsol": 1122.89}, "O 1s": {"r²SCAN": 536.34, "HSE06": 536.29, "PBEsol": 536.42}}, "standard_deviation_of_those_atoms'_levels_in_r²SCAN_eV": {"Ga": 0.11, "O": 0.21}, "electronic_permittivity_in_the_slab's_middle_in_r²SCAN": 3.9, "change_of_the_vacuum_level_from_the_clean_face's_in_r²SCAN_eV": -0.26}, "lines": [{"line": "F 1s", "atom": "F1", "which_is": "F, bonded to 2 Ga of the surface", "atoms_like_it_with_itself": 1, "bond_lengths_ang": {"surface Ga": [1.89, 1.97]}, "height_over_the_clean_face's_outermost_heavy_atom_ang": 1.0, "binding_energy_eV": {"r²SCAN": 691.4, "HSE06": 691.35, "PBEsol": 691.34}, "shifts": [{"from": "free HF's F bonded to H", "eV": {"r²SCAN": -2.91, "HSE06": -2.96, "PBEsol": -2.97}, "initial-state_part_in_r²SCAN_eV": 0.7, "final-state_part_in_r²SCAN_eV": -3.61}], "in_r²SCAN": {"bader_charge_without_and_with_the_hole_e": [-0.73, -0.01], "species'_gain_of_bader_electrons_with_the_hole": 0.27, "correction_for_the_hole's_images_already_included_eV": 2.25}}, {"line": "Ga 2p3/2", "atom": "Ga2", "which_is": "surface Ga bonded to 3 O, and to F of the species", "atoms_like_it_with_itself": 1, "bond_lengths_ang": {"O": [1.76, 1.82, 1.87], "species F": [1.97]}, "height_over_the_clean_face's_outermost_heavy_atom_ang": -0.1, "binding_energy_eV": {"r²SCAN": 1123.38, "HSE06": 1123.49, "PBEsol": 1123.19}, "shifts": [{"from": "the substrate's own line", "eV": {"r²SCAN": 0.27, "HSE06": 0.27, "PBEsol": 0.29}, "initial-state_part_in_r²SCAN_eV": 0.07, "final-state_part_in_r²SCAN_eV": 0.2}], "in_r²SCAN": {"bader_charge_without_and_with_the_hole_e": [1.91, 2.3], "correction_for_the_hole's_images_already_included_eV": 2.12}}, {"line": "Ga 2p3/2", "atom": "Ga3", "which_is": "surface Ga bonded to 3 O, and to F of the species", "atoms_like_it_with_itself": 1, "bond_lengths_ang": {"O": [1.8, 1.81, 1.88], "species F": [1.89]}, "height_over_the_clean_face's_outermost_heavy_atom_ang": -0.1, "binding_energy_eV": {"r²SCAN": 1124.18, "HSE06": 1124.32, "PBEsol": 1123.93}, "shifts": [{"from": "the substrate's own line", "eV": {"r²SCAN": 1.07, "HSE06": 1.1, "PBEsol": 1.04}, "initial-state_part_in_r²SCAN_eV": 0.79, "final-state_part_in_r²SCAN_eV": 0.28}], "in_r²SCAN": {"bader_charge_without_and_with_the_hole_e": [1.95, 2.34], "correction_for_the_hole's_images_already_included_eV": 2.12}}, {"line": "O 1s", "atom": "O4", "which_is": "surface O bonded to H and 2 Ga", "atoms_like_it_with_itself": 1, "bond_lengths_ang": {"H": [0.96], "Ga": [1.88, 2.06]}, "height_over_the_clean_face's_outermost_heavy_atom_ang": 0.0, "binding_energy_eV": {"r²SCAN": 538.69, "HSE06": 538.68, "PBEsol": 538.62}, "shifts": [{"from": "the substrate's own line", "eV": {"r²SCAN": 2.35, "HSE06": 2.39, "PBEsol": 2.19}, "initial-state_part_in_r²SCAN_eV": 1.46, "final-state_part_in_r²SCAN_eV": 0.89}], "in_r²SCAN": {"bader_charge_without_and_with_the_hole_e": [-1.31, -0.8], "correction_for_the_hole's_images_already_included_eV": 2.16}}], "agreement_of_the_functionals": {"shifts_whose_sign_they_agree_on": 4, "shifts_whose_sign_they_disagree_on": 0, "their_mean_span": "0.09 eV, or 5% of the shifts' mean size"}, "clean_face's_top_atoms'_binding_energies_in_r²SCAN_eV": ["O bonded to 2 Ga, 0.0 Å deep: 535.48", "Ga bonded to 3 O, 0.4 Å deep: 1123.61", "O bonded to 3 Ga, 0.0 Å deep: 536.66", "Ga bonded to 4 O, 0.4 Å deep: 1123.31", "Ga bonded to 6 O, 1.5 Å deep: 1123.10", "O bonded to 4 Ga, 1.7 Å deep: 536.50", "Ga bonded to 4 O, 1.5 Å deep: 1122.93", "O bonded to 3 Ga, 1.7 Å deep: 536.18"], "structure": {"about": "In Å, with z along the outward normal. The atoms with lines are numbered, and the rest of the species and the slab's nearest atoms follow.", "cell_ang": [[11.595, 0.0, 0.0], [-2.913, 11.854, 0.0], [0.0, 0.0, 19.0]], "atoms": ["F1 0.00 0.00 0.00", "Ga2 -1.24 -1.11 -1.06", "Ga3 1.10 1.07 -1.10", "O4 2.88 1.65 -0.93", "H 3.16 2.16 -0.17", "O -2.88 -1.71 -0.84", "O -0.11 2.39 -1.06", "O 1.38 0.03 -2.57", "O 0.12 -2.32 -1.12", "O -1.29 0.05 -2.53", "Ga 4.20 1.84 -2.51", "O 5.63 2.26 -0.99", "O 4.45 -0.06 -2.58", "O 4.29 3.81 -2.54", "Ga 1.40 1.04 -4.13", "Ga -1.40 -0.97 -4.10", "Ga -4.00 -1.82 -2.29", "O 3.03 1.87 -4.03", "Ga -1.63 1.95 -2.45", "Ga 1.59 -1.92 -2.46", "Ga -0.04 -4.12 -1.43", "Ga 0.02 4.19 -1.43", "O -1.36 -3.97 -2.75", "O 1.36 4.00 -2.74", "O -0.13 2.10 -4.12", "O 2.77 -1.96 -1.01", "O 0.12 -2.04 -4.12", "O -3.04 -1.79 -3.99"]}, "run_times": ["the ground state of a slab in VASP, in PBEsol and then r²SCAN and then HSE06, with its answer to a field (122 atoms): 3,352 s on 16 vCPUs (Intel Xeon).", "a core hole of a slab in VASP, in PBEsol and then r²SCAN and then HSE06, 4 runs (122 atoms): 1,212 to 2,663 s each on 16 vCPUs (AMD EPYC)."]}